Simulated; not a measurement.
{"formula": "Zr4ON", "space_group": "C2/c", "property": "plasma frequency and Fermi velocity", "method": {"name": "r²SCAN", "program": "The DFT code and BoltzTraP2 26.3.1", "known_error": "In our tests on 28 metals, its plasma frequencies missed the measured ones by 13% in the median and were mostly too high, most of all in the magnets Fe and FeSn, at 1.7 and 2.6 times the measured."}, "notes": ["BoltzTraP2 interpolated the bands from 2206 irreducible k-points. The sums over the Fermi surface are at 300 K, without spin–orbit coupling. The plasma frequency is Drude's, unscreened. All electrons are taken to have one mean free path λ, which isn't calculated. Correlations that make electrons heavier are left out."], "structure": {"cell": {"a": 6.541, "b": 13.012, "c": 5.589, "beta": 125.64}, "sites": [["Zr", "8f", 0.2409, 0.0591, 0.2425], ["Zr", "8f", 0.2502, 0.1859, 0.7458], ["O", "4e", 0, 0.4413, 0.25], ["N", "4e", 0, 0.9357, 0.25]], "relaxed_in": "r²SCAN", "starting_structure": "a calculated one from the Alexandria database"}, "values": {"plasma_frequency_eV": 3.27, "rms_fermi_velocity_1e5_m_per_s": 3.25, "resistivity_times_mean_free_path_1e-16_ohm_m2": 16.0, "lowest_plasma_frequency_eV": 2.44, "highest_plasma_frequency_eV": 3.72, "resistivity_times_mean_free_path_along_best_axis_1e-16_ohm_m2": 13.5, "resistivity_times_mean_free_path_along_worst_axis_1e-16_ohm_m2": 24.4}, "ground_state": {"method": "r²SCAN", "program": "dft", "energy_above_hull_meV_per_atom": 127, "magnetic_order": "none"}, "notes_on_the_results": {"notes": ["The plasma frequency is 3.72 eV along a, 3.51 along b and 2.44 normal to the ab plane, with a root mean square of 3.27. On their own k-mesh, these sums have 0.63 states per eV and atom at the Fermi level.", "The resistivity times λ is 13.5 × 10⁻¹⁶ Ω m² at 2° from a, 13.9 along b and 24.4 at 2° from the normal to the ab plane, with a harmonic mean of 16.0.", "The remaining notes are on the crystal's structure and ground state.", "Another structure of this formula, one from Alexandria in space group I4_1md, lies 106 meV per atom below the crystal."]}, "run_times": {"this_property": ["r²SCAN single point with band energies, 8 runs (12 atoms, 245 k-points): from 13 s (bands at 123 k-points) to 98 s (bands at 1,103 k-points) on 16 vCPUs, summing to 4.3 min.", "BoltzTraP2, band interpolation and Boltzmann transport, 4 runs (12 atoms, 7 bands): from 4 s (123 irreducible k-points) to 21 s (2,206 irreducible k-points) on 4 vCPUs (AMD EPYC), summing to 35 s.", "Together these used 72 vCPU-minutes."]}}